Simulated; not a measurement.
{"formula": "Zr2Au6In", "space_group": "C2/m", "property": "orbital make-up of the electronic states", "method": {"name": "r²SCAN, with Löwdin's projections of the states", "program": "our DFT code", "known_error": "In our tests on 61 crystals, our DFT code and VASP agreed within 0.05 eV on a centre and 1 point on a share nine times in ten, but another choice of orbitals often changes a share by 10 to 60% of itself, and typically moves a centre by 0.1 eV, or by 0.3 for an early metal's d and 0.7 for a metal's p."}, "notes": ["Our DFT code projects the states on free atoms' orbitals, made orthogonal by Löwdin's method, and our own script averages over energy, so counts and shares are approximate.", "A shell's centre is the mean energy of the middle 80% of its filled states, over all its element's atoms, and its marks are the means around their 10% and 90% points. Its count includes its share of the bonds, so a formally empty shell has one too.", "Energies are from the Fermi level, and states are counted down to −12 eV, or −17 for Zr 4d, In 5s and In 5p. A shell may have gaps between its marks, so its centre is a mean and needn't be a level. Weight in a distant band can pull a mark far out, and the centre too.", "Densities of states are of both spins, and are converged to about 5%, except beside narrow peaks and in dips. Those at the Fermi level are averaged over about 0.1 eV, so beside a steep edge they take in its tail.", "The rest of the states lies in shells that aren't named, such as most elements' outer s, or in no orbital, as between the atoms. Most metals' empty p shells aren't projected on, so their neighbours' counts and shares take in part of that weight.", "These states are calculated without spin–orbit coupling, which would split Au 5d and In 5p."], "structure": {"cell": {"a": 5.048, "b": 15.398, "c": 5.014, "beta": 119.56}, "sites": [["Zr", "4g", 0, 0.1623, 0], ["Au", "4i", 0.3365, 0, 0.1717], ["Au", "8j", 0.1631, 0.3316, 0.3297], ["In", "2c", 0, 0, 0.5]], "relaxed_in": "r²SCAN", "starting_structure": "a calculated one from the Alexandria database"}, "values": {"filled_shells": {"Zr 4d": {"electrons_per_atom": 3.1, "centre_eV": -3.01, "lower_mark_eV": -6.7, "upper_mark_eV": -0.5}, "Au 5d": {"electrons_per_atom": 9.6, "centre_eV": -5.21, "lower_mark_eV": -6.6, "upper_mark_eV": -3.6}, "In 5s": {"electrons_per_atom": 1.3, "centre_eV": -6.56, "lower_mark_eV": -9.3, "upper_mark_eV": -1.5}, "In 5p": {"electrons_per_atom": 2.6, "centre_eV": -4.17, "lower_mark_eV": -7.4, "upper_mark_eV": -0.9}}, "states_at_the_fermi_level_per_eV_per_atom": 0.29, "mean_states_per_eV_per_atom_in_ranges_from_the_fermi_level": {"−1.5 to 0 eV": 0.38, "−0.3 to 0 eV": 0.27, "0 to 0.3 eV": 0.34, "0 to 1.5 eV": 0.56}, "shares_at_the_fermi_level_percent": {"Zr 4d": 50, "Au 5d": 13, "In 5p": 5, "In 5s": 2, "the rest": 30}, "states_at_the_fermi_level_per_eV_per_atom_of_its_element": {"Zr 4d": 0.66, "Au 5d": 0.056, "In 5s": 0.052, "In 5p": 0.14}}, "ground_state": {"method": "r²SCAN", "program": "our DFT code", "energy_above_hull_meV_per_atom": 32, "magnetic_order": "none"}, "notes_on_the_results": {"notes": ["Within 1.5 eV of the Fermi level the density of states, per eV and atom and averaged over about 0.1 eV, is highest (1.18) at the upper end of that range. Within 1.5 eV of the Fermi level it is lowest (0.26) at −0.15 eV."]}, "run_times": {"this_property": ["Our DFT code, r²SCAN single point with density of states (9 atoms, 648 k-points, 3,840-point k-mesh for the density of states): 72 s on 16 vCPUs (AMD EPYC)."]}}